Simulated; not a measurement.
{"formula": "Na3Cd2RuO6", "space_group": "C2/m", "property": "Bader charges", "method": {"name": "r²SCAN, with Bader's analysis of the density", "program": "our DFT code", "known_error": "In our tests on over 100 crystals, our DFT code's and VASP's mean charges of an element differed by 0.01 e in the median, and by about 0.3 e at most, in perchlorates, where our DFT code's match a calculation with all the electrons."}, "notes": ["A Bader charge is not an oxidation state: in a salt it's usually smaller, and in an alloy it also counts how the atoms share the space.", "Our own script averages the atoms' charges, and gives any maximum of the density on a bond between two like atoms of a non-metal or metalloid to those atoms.", "The remaining notes are on the crystal's structure and ground state.", "r²SCAN can choose the wrong magnetic order, or give one to a crystal that really has none."], "caution": "The crystal's structure or ground state is in some doubt; see the notes after the results.", "values": {"mean_charges_e": {"Na": 0.87, "Cd": 1.25, "Ru": 2.1, "O": -1.2}, "mean_basin_volumes_Å3": {"Na": 8.1, "Cd": 14.6, "Ru": 10.0, "O": 14.0}}, "structure": {"cell": {"a": 5.658, "b": 9.763, "c": 5.675, "beta": 109.98}, "sites": [["Na", "2a", 0, 0, 0], ["Na", "4g", 0, 0.3337, 0], ["Cd", "4h", 0, 0.1671, 0.5], ["Ru", "2d", 0, 0.5, 0.5], ["O", "4i", 0.2821, 0, 0.707], ["O", "8j", 0.2162, 0.3552, 0.7158]], "relaxed_in": "r²SCAN", "starting_structure": "a calculated one, made by putting other elements into a structure from the Materials Project or the Crystallography Open Database and relaxing it with the learned potential PET-OMat"}, "ground_state": {"method": "r²SCAN", "program": "our DFT code", "energy_above_hull_meV_per_atom": 12, "magnetic_order": "antiferromagnetic"}, "notes_on_the_results": {"notes": ["The remaining notes are on the crystal's structure and ground state.", "A non-collinear magnetic order, of which none was calculated, is likely to be lower.", "Without a U, the gap in r²SCAN of a compound with moments on an open d shell can be several times too narrow.", "The ground state leaves out spin–orbit coupling, which is strong on Ru, and can change or remove the moments, and with them the order and any gap."]}, "run_times": {"this_property": ["Our DFT code, r²SCAN single point with Bader charges (24 atoms, 144 k-points, spin-polarised): 74 s on 16 vCPUs (Intel Xeon)."]}}